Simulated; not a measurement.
{"formula": "Ag6Mo10O33", "space_group": "P-1", "property": "relaxed structure and ground state", "method": {"name": "B3LYP", "program": "dft", "in_general": "The crystal is relaxed with density functional theory in a plane-wave PAW code, using B3LYP, a hybrid functional that was fitted to molecules, with a fifth of exact exchange, with spin. DFT starts from a learned potential's guess (PET-MAD or PET-OMat) where that lies near the starting structure, and from the starting structure too where the guess goes far. A few collinear magnetic orders are tried wherever a moment survives, and the relaxation keeps the starting symmetry unless such an order lowers it. All this is at 0 K, for perfectly ordered crystals, without zero-point energy, spin–orbit coupling, a Hubbard U or long-range dispersion forces. Here r²SCAN relaxes each crystal first and searches its magnetic orders. B3LYP then relaxes it again on a coarser k-mesh, and its energy is corrected to the usual mesh by the change that r²SCAN shows between the two. In HSE06, where we tested it, that leaves an error of about 2 meV per atom in an insulator, and up to 20 in a metal. Where both functionals give a crystal no moments and a gap of over 0.15 eV, and r²SCAN shows that the coarser mesh displaces its structure, that is corrected in the same way."}, "values": {"volume_Å3_per_atom": 15.43, "density_g_per_cm3": 4.69, "formation_energy_eV_per_atom": -1.758, "band_gap_eV": 3.79, "least_direct_gap_eV": 3.79, "magnetic_order": "none"}, "structure": {"cell": {"a": 7.617, "b": 8.67, "c": 12.142, "alpha": 91.04, "beta": 75.42, "gamma": 77.79}, "sites": [["Ag", "2i", 0.2435, 0.3917, 0.2517], ["Ag", "2i", 0.376, -0.0264, 0.2589], ["Ag", "2i", 0.3061, 0.5623, 0.7593], ["Mo", "2i", 0.0668, 0.7782, 0.482], ["Mo", "2i", 0.16, 0.2259, 0.9661], ["Mo", "2i", 0.1747, 0.005, 0.6744], ["Mo", "2i", 0.2594, 0.8439, 0.9819], ["Mo", "2i", 0.4389, 0.2169, 0.5095], ["O", "1a", 0, 0, 0], ["O", "2i", 0.0378, -0.0107, 0.3833], ["O", "2i", 0.0093, 0.6685, 0.5956], ["O", "2i", 0.1076, 0.1585, 0.7772], ["O", "2i", 0.0971, 0.699, 0.0083], ["O", "2i", 0.1836, 0.2555, 0.1015], ["O", "2i", 0.1664, 0.6447, 0.3675], ["O", "2i", 0.195, 0.1688, 0.5328], ["O", "2i", 0.1867, 0.8389, 0.7501], ["O", "2i", 0.2587, 0.3627, 0.8895], ["O", "2i", 0.2869, 0.8329, 0.5089], ["O", "2i", 0.3139, 0.8549, 0.1093], ["O", "2i", 0.3318, 0.03, 0.9146], ["O", "2i", 0.3938, 0.3546, 0.6206], ["O", "2i", 0.429, 0.3238, 0.3933], ["O", "2i", 0.4399, 0.0067, 0.6147], ["O", "2i", 0.4392, 0.711, 0.8894]], "relaxed_in": "B3LYP", "starting_structure": "a calculated one from the Materials Project", "before_relaxation": {"space_group": "P-1", "cell": {"a": 7.667, "b": 8.442, "c": 11.47, "alpha": 82.43, "beta": 77.37, "gamma": 73.87}, "sites": [["Ag", "2i", 0.1618, 0.478, 0.2111], ["Ag", "2i", 0.3465, 0.0054, 0.2482], ["Ag", "2i", 0.4448, 0.4763, 0.7622], ["Mo", "2i", 0.0717, 0.7691, 0.51], ["Mo", "2i", 0.144, 0.1979, 0.9696], ["Mo", "2i", 0.1835, 0.0003, 0.6818], ["Mo", "2i", 0.2967, 0.7968, 0.9849], ["Mo", "2i", 0.4312, 0.2256, 0.4888], ["O", "1a", 0, 0, 0], ["O", "2i", 0.0312, 0.0079, 0.3786], ["O", "2i", 0.0375, 0.6272, 0.6323], ["O", "2i", 0.0976, 0.1676, 0.7729], ["O", "2i", 0.1128, 0.6703, 0.0242], ["O", "2i", 0.1725, 0.203, 0.1175], ["O", "2i", 0.1845, 0.6534, 0.3881], ["O", "2i", 0.1849, 0.1757, 0.5182], ["O", "2i", 0.2192, 0.8287, 0.7875], ["O", "2i", 0.2456, 0.3508, 0.8883], ["O", "2i", 0.2958, 0.826, 0.5342], ["O", "2i", 0.337, 0.7961, 0.1305], ["O", "2i", 0.3489, 0.0055, 0.9206], ["O", "2i", 0.39, 0.3751, 0.5887], ["O", "2i", 0.4022, 0.3348, 0.3491], ["O", "2i", 0.4461, 0.0126, 0.6207], ["O", "2i", 0.4904, 0.6521, 0.9153]]}}, "notes_on_the_results": {"notes": ["Relaxed Ag₆Mo₁₀O₃₃: space group P-1, 49 atoms in the primitive cell, 15.43 Å³ per atom, 4.69 g/cm³", "Neighbours: Ag1 and Ag3 have 5 O at 2.31 to 2.74 Å [more O from 3.12 Å]. Ag2 has 4 O at 2.27 to 2.65 Å [AgO₄, with angles of 75 to 163°]. Mo1 has 6 O (2 at 1.70 to 1.71 and 4 at 1.94 to 2.43 Å, the nearest two 105° apart) [MoO₆ octahedron, uneven bonds, angles 72 to 105°]. Mo2 has 6 O (4 at 1.70 to 1.90 and 2 at 2.50 to 2.51 Å). Mo3 has 6 O (4 at 1.71 to 1.97 and 2 at 2.25 to 2.34 Å) [MoO₆ octahedron, uneven bonds, angles 73 to 105°]. Mo4 has 5 O at 1.71 to 2.10 Å [MoO₅ square pyramid]. Mo5 has 6 O (2 at 1.70 to 1.71, 2 at 1.94 to 1.99 and 2 at 2.24 to 2.31 Å, the nearest two 105° apart) [MoO₆ octahedron, uneven bonds, angles 73 to 105°]. O1 has 4 Mo (2 at 2.10 and 2 at 2.51 Å, the nearest two 180° apart). O2 and O16 have 3 Mo (1 at 1.91 to 1.97 and 2 at 2.21 to 2.43 Å) and 1 Ag at 2.35 to 2.61 Å. O3, O6, O7, O9, O10, O12 and O14 have 1 Mo at 1.70 to 1.72 Å and 1 Ag at 2.27 to 2.47 Å (Mo–O–Ag 146 to 172°). O4 has 1 Mo at 1.71 Å. O5 has 2 Mo at 1.87 and 1.92 Å (120° apart). O8 has 3 Mo (1 at 1.94, 1 at 2.00 and 1 at 2.25 Å, the nearest two 151° apart). O11 has 3 Mo (1 at 1.94, 1 at 1.99 and 1 at 2.34 Å, the nearest two 151° apart). O13 has 2 Mo at 1.90 and 1.94 Å (116° apart) and 1 Ag at 2.65 Å. O15 and O17 have 1 Mo at 1.71 to 1.73 Å and 2 Ag at 2.49 to 2.74 Å. The shortest Mo–Mo distance is 3.26 Å, Ag–Ag 3.51 Å and Ag–Mo 3.51 Å.", "DFT ends in this structure both from the starting structure and from a learned potential's guess.", "Formation energy: −1.758 eV per atom, from fcc Ag (space group Fm-3m), bcc Mo (space group Im-3m) and O₂ molecules.", "Magnetism: no moments.", "r²SCAN had relaxed the crystal to 13.31 Å³ per atom.", "Band gap (B3LYP): 3.79 eV, direct, at the zone-boundary point k = (0.5, 0.5, 0.5). The conduction bands are as low at the zone-boundary point k = (0.5, 0, 0.5), to within 0.01 eV. On this structure r²SCAN's gap is 2.33 eV, and direct. Here k is in the reciprocal axes of the conventional cell."]}, "run_times": {"this_calculation": ["The learned potential PET-MAD, first guess at the structure, which DFT may not use (49 atoms): 22 s on 4 vCPUs (AMD EPYC).", "r²SCAN single point, 5 runs (49 atoms): from 11 s (12 k-points) to 38 s (60 k-points) on 16 vCPUs, summing to 2.0 min.", "r²SCAN relaxation, 2 runs (49 atoms, 8 steps): 23 s (12 k-points) and 37 s (18 k-points) on 16 vCPUs.", "B3LYP relaxation, 2 runs (49 atoms, 12 k-points): 55 s (2 steps) and 4.0 min (16 steps) on 32 vCPUs (AMD EPYC).", "r²SCAN single point with band energies, 2 runs (49 atoms, 18 k-points): 21 s (bands at 21 k-points) and 48 s (bands at 67 k-points) on 16 vCPUs.", "B3LYP single point with band energies (49 atoms, 12 k-points, bands at 2 k-points): 43 s on 32 vCPUs (AMD EPYC).", "Together these used 4.1 vCPU-hours."]}}